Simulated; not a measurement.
{"formula": "C8H12Br2Se", "space_group": "C2/c", "property": "electric field gradients and quadrupole couplings", "method": {"name": "r²SCAN+rVV10", "program": "dft", "known_error": "In our tests on 74 crystals, 83 quadrupole couplings of various elements lay typically 10% from the measured ones, and within 25% four times in five, though small ones can be far off."}, "notes": ["The gradients are for atoms at rest. Vzz is the tensor's principal value of largest size. A coupling is the size of eQVzz/h, for the isotope's tabulated quadrupole moment Q (Stone, IAEA, INDC(NDS)-0833, 2021). A site's number counts its element's sites in the structure's order.", "Our tests had no ²H. Where water or a CH₃, NH₃ or NH₄ group turns, a measured coupling is an average, and can be far smaller.", "The remaining notes are on the crystal's structure and ground state.", "In a crystal of molecules, the gap in r²SCAN+rVV10 was typically 35 to 45% narrower than by G₀W₀ in our tests."], "caution": "Some of these results are doubtful; see the notes after them.", "values": {"sites": {"C1": {"Vzz_1e21_V_per_m2": -0.99, "asymmetry": 0.79}, "C2": {"Vzz_1e21_V_per_m2": 0.96, "asymmetry": 0.88}, "C3": {"Vzz_1e21_V_per_m2": 2.49, "asymmetry": 0.53}, "C4": {"Vzz_1e21_V_per_m2": 5.0, "asymmetry": 0.16}, "H1": {"Vzz_1e21_V_per_m2": 2.73, "asymmetry": 0.03, "isotope": "2H", "quadrupole_coupling_size_MHz": 0.189, "highest_NQR_line_MHz": 0.143}, "H2": {"Vzz_1e21_V_per_m2": 2.8, "asymmetry": 0.02, "isotope": "2H", "quadrupole_coupling_size_MHz": 0.194, "highest_NQR_line_MHz": 0.146}, "H3": {"Vzz_1e21_V_per_m2": 2.69, "asymmetry": 0.03, "isotope": "2H", "quadrupole_coupling_size_MHz": 0.186, "highest_NQR_line_MHz": 0.141}, "H4": {"Vzz_1e21_V_per_m2": 2.7, "asymmetry": 0.04, "isotope": "2H", "quadrupole_coupling_size_MHz": 0.186, "highest_NQR_line_MHz": 0.142}, "H5": {"Vzz_1e21_V_per_m2": 2.68, "asymmetry": 0.02, "isotope": "2H", "quadrupole_coupling_size_MHz": 0.185, "highest_NQR_line_MHz": 0.139}, "H6": {"Vzz_1e21_V_per_m2": 2.7, "asymmetry": 0.02, "isotope": "2H", "quadrupole_coupling_size_MHz": 0.186, "highest_NQR_line_MHz": 0.141}, "Se": {"Vzz_1e21_V_per_m2": -56.7, "asymmetry": 0.38}, "Br": {"Vzz_1e21_V_per_m2": 64.7, "asymmetry": 0.02, "Vzz_axis": "towards a neighbouring C", "isotope": "79Br", "quadrupole_coupling_size_MHz": 483, "highest_NQR_line_MHz": 241}}}, "structure": {"cell": {"a": 12.643, "b": 10.085, "c": 7.565, "beta": 96.05}, "sites": [["C", "8f", 0.0218, 0.2236, 0.0132], ["C", "8f", 0.075, 0.1507, 0.4265], ["C", "8f", 0.0887, 0.3043, 0.1532], ["C", "8f", 0.1427, 0.2347, 0.3152], ["H", "8f", 0.0054, 0.2917, 0.5943], ["H", "8f", 0.05, 0.0611, 0.3531], ["H", "8f", 0.0734, 0.1508, 0.9573], ["H", "8f", 0.125, 0.1172, 0.5448], ["H", "8f", 0.1478, 0.3607, 0.0897], ["H", "8f", 0.1897, 0.3068, 0.3969], ["Se", "4e", 0, 0.4425, 0.25], ["Br", "8f", 0.2427, 0.3854, 0.7649]], "relaxed_in": "r²SCAN+rVV10", "starting_structure": "a measured one from the Crystallography Open Database"}, "ground_state": {"method": "r²SCAN+rVV10", "program": "dft", "energy_above_hull_meV_per_atom": 82, "magnetic_order": "none"}, "notes_on_the_results": {"notes": ["Among the atoms of Br, Vzz lies along 2 different directions.", "By Löwdin's projections, Br's p orbital along the axis of Vzz holds 1.29 electrons, and the two across it 1.96 each on average. These counts move charge from anions to cations, so they compare only between sites with like neighbours, and to about 0.03 electron. In our tests such counts followed large changes of a gradient, but not always those of about 10%.", "Where the asymmetry is near 1, Vzz's sign and axis say little."]}, "run_times": {"this_property": ["r²SCAN+rVV10 single point with electric field gradients (46 atoms, 80 k-points): 17 s on 16 vCPUs (Intel Xeon).", "r²SCAN+rVV10 single point (46 atoms, 80 k-points): 21 s on 16 vCPUs (Intel Xeon).", "Together these used 10 vCPU-minutes."]}}